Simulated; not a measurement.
{"formula": "Ti6Fe5Rh", "space_group": "Cmmm", "property": "orbital make-up of the electronic states", "method": {"name": "r²SCAN, with Löwdin's projections of the states", "program": "our DFT code", "known_error": "In our tests on 61 crystals, our DFT code and VASP agreed within 0.05 eV on a centre and 1 point on a share nine times in ten, but another choice of orbitals often changes a share by 10 to 60% of itself, and typically moves a centre by 0.1 eV, or by 0.3 for an early metal's d and 0.7 for a metal's p."}, "notes": ["Our DFT code projects the states on free atoms' orbitals, made orthogonal by Löwdin's method, and our own script averages over energy, so counts and shares are approximate.", "A shell's centre is the mean energy of the middle 80% of its filled states, over all its element's atoms, and its marks are the means around their 10% and 90% points. Its count includes its share of the bonds, so a formally empty shell has one too.", "Energies are from the Fermi level, and states are counted down to −12 eV, or −17 for Ti 3d. A shell may have gaps between its marks, so its centre is a mean and needn't be a level. Weight in a distant band can pull a mark far out, and the centre too.", "Densities of states are of both spins, and are converged to about 5%, except beside narrow peaks and in dips. Those at the Fermi level are averaged over about 0.1 eV, so beside a steep edge they take in its tail.", "The rest of the states lies in shells that aren't named, such as most elements' outer s, or in no orbital, as between the atoms. Most metals' empty p shells aren't projected on, so their neighbours' counts and shares take in part of that weight.", "The remaining notes are on the crystal's structure and ground state.", "r²SCAN puts the magnetic metals Cr, Fe and Co too low in energy beside many of their compounds, so one that has been made can seem unstable, most of all where that element is among its competing phases.", "r²SCAN can give a metal moments that are too large, or that the real one lacks, and can choose the wrong order."], "values": {"filled_shells": {"Ti 3d": {"electrons_per_atom": 2.9, "centre_eV": -2.24, "lower_mark_eV": -4.1, "upper_mark_eV": -0.8}, "Fe 3d": {"electrons_per_atom": 6.9, "centre_eV": -1.92, "lower_mark_eV": -3.3, "upper_mark_eV": -0.7}, "Rh 4d": {"electrons_per_atom": 8.3, "centre_eV": -3.7, "lower_mark_eV": -4.6, "upper_mark_eV": -1.9}}, "states_at_the_fermi_level_per_eV_per_atom": 0.44, "mean_states_per_eV_per_atom_in_ranges_from_the_fermi_level": {"−1.5 to 0 eV": 1.07, "−0.3 to 0 eV": 0.54, "0 to 0.3 eV": 0.51, "0 to 1.5 eV": 0.95}, "shares_at_the_fermi_level_percent": {"Fe 3d": 43, "Ti 3d": 33, "Rh 4d": 4, "the rest": 20}, "states_at_the_fermi_level_per_eV_per_atom_of_its_element": {"Ti 3d": 0.29, "Fe 3d": 0.45, "Rh 4d": 0.21}}, "structure": {"cell": {"a": 4.232, "b": 12.685, "c": 5.982}, "sites": [["Ti", "4k", 0, 0, 0.2417], ["Ti", "8n", 0, 0.3298, 0.2471], ["Fe", "2b", 0.5, 0, 0], ["Fe", "4i", 0, 0.1662, 0], ["Fe", "4j", 0, 0.1665, 0.5], ["Rh", "2c", 0.5, 0, 0.5]], "relaxed_in": "r²SCAN", "starting_structure": "a calculated one from the Alexandria database"}, "ground_state": {"method": "r²SCAN", "program": "our DFT code", "energy_above_hull_meV_per_atom": 10, "magnetic_order": "ferrimagnetic"}, "notes_on_the_results": {"notes": ["Within 1.5 eV of the Fermi level the density of states, per eV and atom and averaged over about 0.1 eV, is highest (1.94) at the lower end of that range. Within 1.5 eV of the Fermi level it is lowest (0.44) at −0.05 eV."]}, "run_times": {"this_property": ["Our DFT code, r²SCAN single point with density of states (12 atoms, 486 k-points, 2,816-point k-mesh for the density of states, spin-polarised): 2.3 min on 16 vCPUs (AMD EPYC)."]}}